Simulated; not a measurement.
{"formula": "Cu6Zn3Sn3Se4S8", "space_group": "Cm", "property": "effective masses", "method": {"name": "r²SCAN without spin–orbit coupling or phonons, as the bare bands' conductivity masses, averaged over each edge's carriers at 300 K", "program": "The DFT code and BoltzTraP2 26.3.1"}, "notes": ["A carrier's mass is the harmonic mean over directions.", "The distance to the next band is the least at one k-point, among the states within 0.1 eV of the edge.", "A density-of-states mass gives the effective density of states at 300 K, and can lie under the conductivity mass where a band isn't parabolic.", "The remaining notes are on the crystal's structure and ground state.", "r²SCAN puts Cu's and Ag's filled d levels too high, so such a compound's gap is typically 0.6 to 1.1 eV too narrow, and can close."], "caution": "Some of these results are doubtful; see the notes after them.", "structure": {"cell": {"a": 7.799, "b": 7.742, "c": 17.033, "beta": 103.3}, "sites": [["Cu", "4b", 0, 0.2345, 0], ["Cu", "4b", 0.1628, 0.2498, 0.3289], ["Cu", "4b", 0.3354, 0.2361, 0.6698], ["Zn", "2a", 0.1785, 0, 0.8422], ["Zn", "2a", 0.507, 0, 0.5133], ["Zn", "2a", 0.8412, 0, 0.1723], ["Sn", "2a", 0.0023, 0, 0.5086], ["Sn", "2a", 0.3323, 0, 0.1702], ["Sn", "2a", 0.6662, 0, 0.8401], ["Se", "2a", 0.2189, 0, 0.4168], ["Se", "2a", 0.5495, 0, 0.0791], ["Se", "2a", 0.695, 0, 0.4161], ["Se", "2a", 0.8852, 0, 0.7499], ["S", "2a", 0.0335, 0, 0.084], ["S", "2a", 0.3686, 0, 0.7529], ["S", "4b", 0.0493, 0.2551, 0.5973], ["S", "4b", 0.2141, 0.2437, 0.9275], ["S", "4b", 0.3772, 0.2565, 0.2578]], "relaxed_in": "r²SCAN", "starting_structure": "a calculated one from the Materials Project"}, "values": {"electron_mass_mₑ": 0.098, "electron_masses_by_direction_mₑ": {"along b": 0.091, "at 3° from the normal to the bc plane": 0.094, "at 3° from c": 0.11}, "electron_density_of_states_mass_mₑ": 0.082, "effective_density_of_conduction_states_at_300_K_per_cm3": 5.8e+17, "conduction_bottom_at": "Γ", "distance_to_the_next_conduction_band_eV": 0.84, "hole_mass_mₑ": 0.65, "hole_masses_by_direction_mₑ": {"along b": 0.33, "at 4° from the normal to the ab plane": 1.1, "at 4° from a": 1.6}, "hole_density_of_states_mass_mₑ": 1.1, "effective_density_of_valence_states_at_300_K_per_cm3": 2.9e+19, "valence_top_at": "Γ", "distance_to_the_next_valence_band_eV": 0.0}, "ground_state": {"method": "r²SCAN", "program": "dft", "energy_above_hull_meV_per_atom": 18, "magnetic_order": "none"}, "notes_on_the_results": {"notes": ["The gap of these bands, 0.19 eV, is well under HSE06's with spin–orbit coupling, 0.92, so a light band's mass is probably too light.", "The remaining notes are on the crystal's structure and ground state.", "The ground state's band edges weren't searched for again with spin–orbit coupling, so its gap with that may be too wide."], "on_the_method": {"known_error": "These bands' gap is far from HSE06's, which our tests don't cover, and a light band's mass can then be off by a factor of two or more."}}, "run_times": {"this_property": ["r²SCAN single point with band energies, 6 runs (24 atoms, 48 k-points): from 35 s (bands at 39 k-points) to 2.8 min (bands at 320 k-points) on 16 vCPUs (AMD EPYC), summing to 11 min.", "BoltzTraP2, band interpolation and Boltzmann transport (24 atoms, 7 bands, 713 irreducible k-points): 17 s on 4 vCPUs (AMD EPYC).", "Together these used 2.9 vCPU-hours."]}}